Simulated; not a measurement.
{"what": "the Hf 4f and O 1s XPS lines at a defect", "defect": "a vacancy of O", "place": "4.0 Å from the electrode's outer plane at interface 1, in the monoclinic HfO₂", "stack": "monoclinic HfO₂(010) between Mo(110) electrodes", "model": "The clean cell has 243 atoms and an area of 107 Å², with sides of 10.6 and 10.2 Å. It repeats the electrode and the oxide with no vacuum, so it's a shorted capacitor with two interfaces, whose outer planes of metal are 21.0 Å apart. The electrode is 5 atomic planes of bcc Mo(110). It's strained by +2.5% and −1.0% in the plane, to fit the oxide, which has r²SCAN's lattice. The oxide has its exact formula, with no further oxygen for the electrode. From interface 1 to 2, its planes of 8 cations have 8, 16, 16, 16, 16, 16, 16 and 8 O atoms before, between and after them. The learned potential PET-MAD annealed its faces from 2200 K, with springs that kept the electrode whole and the layers from mixing. r²SCAN took the lowest of 3 such stacks, tried 14 local disturbances on it (none of the last round lowered it by over 0.06 eV), and relaxed its atoms and period. It is one model, and a real interface has many structures.", "method": "XPS binding energies by ΔSCF in VASP 6.6.1, with plane waves to 420 eV and PAW potentials, in the meta-GGA r²SCAN, the meta-GGA LAK and the GGA PBEsol, each self-consistent. A binding energy is the total energy with one core electron taken from one atom, less the ground state's, with the atoms held. The valence electrons relax about the hole. The hole is spherical and has no spin, and the other core electrons are frozen, so there are no multiplets, spin–orbit splittings, satellites or widths. The structures were relaxed beforehand in our DFT code's r²SCAN. The runs have the one k-point (¼, ¼, 0), 0.2 eV of Gaussian smearing and no spin. The electron goes to the Fermi level, so the cell stays neutral. The hole's periodic images are removed by this study's own model of a Gaussian charge between grounded plates, with the oxide's calculated optical permittivity. The metal's electrons screen the hole, partly on its own atom, whose gain is counted in the bands within about 1 eV of the Fermi level. Holes are made only in the metal and within about 5.5 Å of it, since in so small a cell a further one and its images can pull the oxide's conduction band down to the Fermi level. The defect has the lowest form that a search found near its site, from starts that were built by rule or proposed by learned potentials. It's named as it was built, and its bonds show what it became. Only a few of the added and near atoms have a hole. Most near ones were picked for a bond to an added atom or for the largest change of their potential in our DFT code, so they aren't typical. The Fermi level sets its charge. Its own images are removed by that model too, with the static permittivity and a charge that is fitted to the far atoms' levels. The PAW files are Hf_sv_GW, Mo_sv and O. Where mixing didn't settle, a run went on by direct minimisation, and any error from FEXCP is that first try's.", "known_errors": "Against measurements, this study's HSE06 values (r²SCAN's at metals) were off on average by 0.32 eV (28.4%) in 55 shifts of atoms at interfaces or defects (with the right sign in 50 of the 51 of 0.3 eV or more), 0.33 eV (12.1%) in 16 shifts between layers (with the right sign in 16 of the 16 of 0.3 eV or more) and 0.42 eV (42% of a typical shift of 1 eV) in 38 lines counted from another element's or from a metal's Fermi level. Our marks are 25% with nine right signs in ten for each of the first two groups, and 0.5 eV for the third. By those, the first misses. Without GeO₂'s values, whose miss led us to change Ge's PAW file, the first group was 0.29 eV (26.6%) off, and the first misses. 49 more measured values have no calculated one. A measured peak's assignment to a bonding is itself often inferred, and some were measured on another shell, as Ga's and Ge's 3d. Of the shifts in the first two groups, O's 12 were 0.50 eV (32.1%) off. As a test of the frozen core, HSE06's shifts between gas molecules were set against all-electron ΔSCF in PySCF: Hf 4f was, on average over 3 shifts, 0.29 eV (21%) too large; O 1s was, on average over 15 shifts, 0.02 eV (1%) off. The oxide's binding energies include this model's interface dipole, and are probably too high: against 18 measurements, such stacks' barriers for electrons in our DFT code's HSE06 were 0.8 eV off on average (25%) with oxidised interfaces and 1.3 eV (42%) with stoichiometric ones, mostly too low. In r²SCAN, in two stacks on Ru, a 4 × 4 mesh of k-points lowered the metal's line by 0.12 to 0.13 eV, which can be most of a metal atom's shift, and six of the oxide's by up to 0.06 eV (6% of a shift of 1 eV). In four stacks, twice the area moved eight of the oxide's lines by −0.07 to +0.12 eV. It raised most those whose hole draws part of an electron into the oxide, as happens where the barrier is low. ", "notes": ["No value is given where the hole and its periodic images pull an empty level of the oxide down to the Fermi level, and so draw electrons from the metal, which sudden photoemission need not do. That is so in r²SCAN, LAK and PBEsol for Hf108 in the clean stack, Hf109 in the clean stack and Hf109 with the defect."], "conventions": "A shift is positive where the binding energy is higher, and counts from a layer's mean line in the clean stack: Hf 4f and O 1s from that of the monoclinic HfO₂(010). A mean line is that of the layer's regular inner atoms, with their mean initial state and the mean screening of up to three of them. In the oxide they are those 3 to 5.5 Å from the metal, which screens them more than it would a thick film, and so unevenly that this zero is uncertain by a few tenths of an eV. A shift's initial-state part is that of the core's Kohn–Sham level in the ground state, and its final-state part is the rest, which comes from how the hole is screened. Each binding energy is calculated as a difference from the same line in a gas, and put on an absolute scale by the measured O 1s at 539.9 eV in H₂O (as given in Huang, J. Chem. Theory Comput., 20, 7990, 2024). A shift uses no measured value. Bader charges are our DFT code's, in r²SCAN, without the hole. Atoms keep their numbers in the clean stack. A depth counts from the plane that divides two layers, which an interface's own atoms can lie on either side of. Added atoms follow the last. A change is an atom's binding energy with the defect, less its own in the clean stack. Places in Å count from the defect's centre, with z across the layers.", "mean_lines_of_the_clean_stack": [{"line": "Hf 4f", "layer": "monoclinic HfO₂(010)", "inner_atoms": 10, "of_which_a_hole_counts_in_the_mean": 0, "shift_eV": "the zero", "standard_deviation_of_their_initial_state_shifts_in_PBEsol_eV": 0.03}, {"line": "O 1s", "layer": "monoclinic HfO₂(010)", "inner_atoms": 32, "of_which_a_hole_counts_in_the_mean": 3, "shift_eV": "the zero", "O 1s binding energy from the Fermi level, eV": {"r²SCAN": 531.12, "LAK": 531.06, "PBEsol": 531.22}, "standard_deviation_of_their_initial_state_shifts_in_PBEsol_eV": 0.32, "part of the line that is screening by the other layers, in the continuum model, eV": -0.31}], "the_same_atoms_in_the_clean_stack": [{"atom": "Hf109", "place": "5.1 Å into the monoclinic HfO₂(010) from the electrode's outer plane at interface 1", "bonds_angstrom": {"O117": 2.052, "O93": 2.1, "O104": 2.113, "O121": 2.154, "O98": 2.155, "O124": 2.224, "O103": 2.228}, "bader_charge": 2.73}, {"atom": "O93", "place": "3.5 Å into the monoclinic HfO₂(010) from the electrode's outer plane at interface 1", "bonds_angstrom": {"Hf89": 2.064, "Hf85": 2.069, "Hf109": 2.1}, "bond_angles_degrees": [103, 106, 148], "bader_charge": -1.34, "O 1s shift, eV": {"r²SCAN": -0.13, "LAK": -0.11, "PBEsol": -0.14}, "parts_of_PBEsol's_shift_eV": {"initial_state": -0.01, "final_state": -0.13}, "O 1s binding energy from the Fermi level, eV": {"r²SCAN": 530.99, "LAK": 530.95, "PBEsol": 531.08}, "its_gain_of_electrons_with_the_hole_in_r²SCAN": 0.0}], "with_the_defect": [{"place": "4.0 Å into the monoclinic HfO₂(010) from the electrode's outer plane at interface 1", "atoms_with_a_hole": [{"atom": "Hf109", "which": "2.2 Å from the defect's centre", "place": "5.1 Å into the monoclinic HfO₂(010) from the electrode's outer plane at interface 1", "bonds_angstrom": {"O117": 2.054, "O93": 2.075, "O121": 2.128, "O98": 2.144, "O104": 2.15, "O124": 2.247}, "bader_charge": 2.44}, {"atom": "O93", "which": "2.5 Å from the defect's centre", "place": "3.5 Å into the monoclinic HfO₂(010) from the electrode's outer plane at interface 1", "bonds_angstrom": {"Hf89": 2.059, "Hf109": 2.075, "Hf85": 2.082}, "bond_angles_degrees": [103, 105, 148], "bader_charge": -1.36, "O 1s shift, eV": {"r²SCAN": -0.2, "LAK": -0.19, "PBEsol": -0.18}, "parts_of_PBEsol's_shift_eV": {"initial_state": 0.06, "final_state": -0.24}, "O 1s binding energy from the Fermi level, eV": {"r²SCAN": 530.92, "LAK": 530.87, "PBEsol": 531.03}, "its_gain_of_electrons_with_the_hole_in_r²SCAN": 0.0, "change_eV": {"r²SCAN": -0.07, "LAK": -0.09, "PBEsol": -0.05}, "parts_of_PBEsol's_change_eV": {"initial_state": 0.07, "final_state": -0.12}}], "near_atoms_angstrom": {"Hf89": [-1.23, 1.42, -0.99], "Hf109": [1.32, 1.39, 1.09], "Hf115": [-1.41, -0.85, 1.55], "Hf87": [1.7, -1.12, -1.46], "O93": [0.5, 2.43, -0.51], "O121": [0.01, 0.51, 2.52], "O98": [2.59, -0.01, 0.07], "O99": [-2.62, 0.05, -0.12], "O95": [0.98, -2.59, -0.34], "O107": [-1.53, -2.58, 0.5], "O105": [-2.23, 2.46, 0.44], "O76": [2.42, 0.69, -2.42], "O119": [2.06, -1.89, 2.18], "O83": [-1.95, -2.22, -2.12], "O131": [-0.58, -1.89, 3.08], "O125": [-2.63, 0.54, 2.63], "O124": [2.64, 0.53, 2.69]}, "PBEsol's initial-state changes of the near atoms' lines, with no hole, eV": {"Hf89 4f": -0.18, "Hf109 4f": -0.25, "Hf115 4f": -0.21, "Hf87 4f": -0.15, "O93 1s": 0.07, "O121 1s": 0.14, "O98 1s": 0.05, "O99 1s": 0.09, "O95 1s": 0.06, "O107 1s": -0.02, "O105 1s": 0.01, "O76 1s": -0.02, "O119 1s": -0.01, "O83 1s": 0.0, "O131 1s": -0.05, "O125 1s": 0.04, "O124 1s": -0.04}}], "median minutes for one hole on 32 CPUs, with each functional starting from the last one's orbitals": {"PBEsol": 15.2, "r²SCAN": 10.6, "LAK": 18.3}, "run_times": ["single points of the ground state in VASP, in PBEsol, then r²SCAN, then LAK, 2 runs (242 to 243 atoms): 2,382 to 4,722 s each on 32 vCPUs (AMD EPYC).", "single points with a core hole in VASP, in PBEsol, then r²SCAN, then LAK, 7 runs (242 to 243 atoms): 1,488 to 3,997 s each on 32 vCPUs (AMD EPYC, Intel Xeon)."]}